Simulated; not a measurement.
{"formula": "Y3Ir2PtIn2Sn", "space_group": "Amm2", "property": "plasma frequency and Fermi velocity", "method": {"name": "r²SCAN", "program": "The DFT code and BoltzTraP2 26.3.1", "known_error": "In our tests on 28 metals, its plasma frequencies missed the measured ones by 13% in the median and were mostly too high, most of all in the magnets Fe and FeSn, at 1.7 and 2.6 times the measured."}, "notes": ["BoltzTraP2 interpolated the bands from 1260 irreducible k-points. The sums over the Fermi surface are at 300 K, without spin–orbit coupling. The plasma frequency is Drude's, unscreened. All electrons are taken to have one mean free path λ, which isn't calculated. Correlations that make electrons heavier are left out."], "structure": {"cell": {"a": 3.906, "b": 13.077, "c": 7.511}, "sites": [["Y", "2a", 0, 0, 0], ["Y", "4d", 0, 0.2041, 0.3887], ["Ir", "4e", 0.5, 0.1647, 0.0969], ["Pt", "2a", 0, 0, 0.5908], ["In", "4e", 0.5, 0.1312, 0.7238], ["Sn", "2b", 0.5, 0, 0.3333]], "relaxed_in": "r²SCAN", "starting_structure": "a calculated one from the Open Quantum Materials Database"}, "values": {"plasma_frequency_eV": 3.52, "rms_fermi_velocity_1e5_m_per_s": 3.71, "resistivity_times_mean_free_path_1e-16_ohm_m2": 17.0, "lowest_plasma_frequency_eV": 2.68, "highest_plasma_frequency_eV": 4.59, "resistivity_times_mean_free_path_along_best_axis_1e-16_ohm_m2": 11.3, "resistivity_times_mean_free_path_along_worst_axis_1e-16_ohm_m2": 25.7}, "ground_state": {"method": "r²SCAN", "program": "dft", "energy_above_hull_meV_per_atom": 20, "magnetic_order": "none"}, "notes_on_the_results": {"notes": ["The plasma frequency is 4.59 eV along a, 2.97 along c and 2.68 along b, with a root mean square of 3.52. On their own k-mesh, these sums have 0.73 states per eV and atom at the Fermi level.", "The resistivity times λ is 11.3 × 10⁻¹⁶ Ω m² along a, 20.5 along c and 25.7 along b, with a harmonic mean of 17.0."]}, "run_times": {"this_property": ["r²SCAN single point with band energies (9 atoms, 240 k-points, bands at 73 k-points): 28 s on 4 vCPUs (AMD EPYC).", "r²SCAN single point with band energies, 6 runs (9 atoms, 240 k-points): from 15 s (bands at 190 k-points) to 46 s (bands at 1,260 k-points) on 16 vCPUs (AMD EPYC), summing to 2.8 min.", "BoltzTraP2, band interpolation and Boltzmann transport, 4 runs (9 atoms, 6 bands): from 4 s (73 irreducible k-points) to 11 s (1,260 irreducible k-points) on 4 vCPUs (AMD EPYC), summing to 23 s.", "Together these used 48 vCPU-minutes."]}}